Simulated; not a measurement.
{"material": "ZrO2 with Sr on 6.25% of the cation sites and compensating vacancies on 3.12% of the O sites, stress-free", "series": ["Fluorite oxides with 2 Sr on cation sites and 2 anion vacancies, in a cell of 32 formula units, stress-free: the host changes", "ZrO2 with n Sr on cation sites and n anion vacancies, in a cell of 32 formula units, stress-free: the number n changes", "ZrO2 with 2 X on cation sites and 2 anion vacancies, in a cell of 32 formula units, stress-free: the element X changes", "ZrO2 with 2 Sr on cation sites and 2 anion vacancies, in a cell of 32 formula units, stress-free: the dopants' arrangement changes"], "method": "Plane-wave PAW DFT in our DFT code, with static nuclei, in a neutral periodic cell of 32 formula units, Zr30Sr2O62. Structures were searched with the learned potential PET-MAD, which also proposed the steps, and relaxed on r²SCAN+rVV10's forces at the k-point (¼, ¼, ¼). Values in r²SCAN, PBEsol and LDA are each relaxed again in that functional, on its own lattice, and HSE06's are single points on the r²SCAN+rVV10 structures. Energies, gaps and charges are taken on four k-points that include Γ, after a search for lower electronic states, which also tries spin in the main method, and in the others if the gap is narrow. A gap is between the last filled and the first empty level there, a defect's included. The smooth cutoff is centred at 570 eV, or 510 eV in HSE06. The cell's edges are free and its angles held. The polar phase's long axis is a, its polar and spacer layers alternate along b, and its polar axis is c. Space groups are those of the pure oxides. The starting state was tested for a plateau by relaxing its atoms further, towards 0.001 eV/Å, and then its cell if they moved, and any fall of over 0.5 meV per formula unit was kept. The reversed states and any minimum on a route weren't tested so. The cations are in one fixed quasi-random arrangement. Coordinations are Hoppe's effective ones, with their weighted bond lengths. The dopants' and vacancies' sites aren't searched again in the reversed state, so it can differ in energy. Uniform reversal is a climbing elastic band on which the rows of anions along c are held in step, as is the ions' net shift along a and b. The atoms are otherwise free. A barrier is its top over the starting state. That top wasn't tested for a second unstable direction, so a lower way may lie beside it. The polarisation is half the charge that a reversal moves along c, by Berry phases. Those phases, and the images' and the reversed state's energies, are at (¼, ¼, ¼). The steepest slope is the field along c at which the band's own path would run downhill throughout. Nothing is relaxed in a field, so it only estimates the intrinsic coercive field. Real films switch by nuclei and moving walls, at lower fields. The free path holds no atoms, and its barrier depends on the cell's size. It was searched with PET-MAD, on which its way between the saddles rests. The other methods have only the saddle that is highest in the main one.", "known_errors": ["The checks against measurements give mean differences, for r²SCAN+rVV10 unless another method is named. Our marks were set beforehand. A value's is in brackets, and changes between compositions or stresses have to be within 50% of their size, with 80% going the right way.", "The polarisation by the tetragonal route, against spontaneous ones inferred from Y-doped HfO2 films: 12% off on 3 values (mark 20%). This met our marks.", "That polarisation, against √3 times the remanent one of (111) HfO2 films with Ce, Y or Zr: 2.1 times as large on 5 values (mark 20%); the changes are 46% off; 2 of 2 go the right way. This missed our marks. A remanent value counts only the part of a film that is polar and switches.", "The steepest slope of a uniform reversal's energy against its polarisation, on the route where it's least, against the coercive fields along c of (111) HfO2 films with Ce, Y or Zr: 7.7 times as large on 5 values (mark 50%). This missed our marks. Films switch by nuclei and moving walls.", "Barriers have no measured values. Other dopants weren't checked, nor the effects of vacancies or strain.", "VASP's r²SCAN+rVV10 differs by 4% on 22 barriers (of 74 meV per formula unit on average).", "In undoped crystals, on 24 barriers (of 106 meV per formula unit on average), the differences from the RPA are 5% for r²SCAN+rVV10, 7% for r²SCAN, 5% for PBEsol, 9% for LDA and 12% for HSE06.", "The free path is searched twice, the second time harder, and the lower sound one is kept. ", "Our DFT code warns that the Berry phases' mesh is coarse, but 2×2×4 k-points changed 15 polarisations by 0.3% at most.", "Another quasi-random arrangement of the dopants changed 48 uniform barriers by 11% on average, and 37 meV per formula unit at most."], "starting_state": {"r²SCAN+rVV10": {"a_b_c_A": [5.293, 5.067, 5.134], "volume_per_cation_site_A3": 34.42, "by_element": {"Sr": {"coordination": 6.2, "bond_A": 2.455, "bader_charge_e": 1.6}, "Zr": {"coordination": 6.5, "bond_A": 2.139, "bader_charge_e": 2.68}, "O": {"coordination": 3.3, "bond_A": 2.142, "bader_charge_e": -1.35}}, "mean_anion_shifts_from_fluorite_A": {"tetragonal_along_a": 0.347, "polar_along_c": 0.275, "antipolar_along_c": 0.272}}, "gap_eV": {"r²SCAN+rVV10": 3.94, "HSE06": 5.04}}, "uniform_reversal": {"by the tetragonal structure": {"motion": "The threefold oxygens go back through their fluorite sites, and the same layers end polar.", "no_band_to_a_reversed_state": "In r²SCAN+rVV10 the reversed state relaxed to a structure nearer to the tetragonal phase. It ended 0.35 Å rms from the pure tetragonal phase, with 3 atoms over 0.7 Å from its sites, and 22% of the way to the antipolar phase.", "r²SCAN+rVV10": {"tetragonal_minimum": "a distorted one, in which only 44% of the Hf and Zr that could have eight bonds keep them", "anions'_mean_travel_against_the_cations_A": 0.249, "effective_charge_of_an_anion_over_that_travel_e": -1.99, "images": {"charge_switched_uC_per_cm2": [0.0, 6.3, 14.8, 24.2, 29.8, 37.2, 44.8], "energy_meV_per_formula_unit": [0.0, 5.7, 15.1, 22.9, 18.3, 5.8, -1.4], "largest_force_left_eV_per_A": 0.04}}, "top": {"r²SCAN+rVV10": {"a_b_c_A": [5.235, 5.108, 5.136], "volume_per_cation_site_A3": 34.33, "by_element": {"Sr": {"coordination": 7.3, "bond_A": 2.488, "bader_charge_e": 1.6}, "Zr": {"coordination": 6.4, "bond_A": 2.139, "bader_charge_e": 2.69}, "O": {"coordination": 3.2, "bond_A": 2.144, "bader_charge_e": -1.35}}, "mean_anion_shifts_from_fluorite_A": {"tetragonal_along_a": 0.288, "polar_along_c": 0.134, "antipolar_along_c": 0.118}}, "gap_eV": {"r²SCAN+rVV10": 4.23, "HSE06": 5.36}}}, "with the layers changing roles": {"motion": "The spacer layers turn polar as the polar ones turn into spacers. Halfway is the Pbcn structure, or the tetragonal one where the antipolar shift vanishes.", "no_band_to_a_reversed_state": "In r²SCAN+rVV10 the reversed state relaxed to a structure nearer to the tetragonal phase. It ended 0.35 Å rms from the pure tetragonal phase, with 3 atoms over 0.7 Å from its sites, and 20% of the way to the antipolar phase."}, "across the cation planes": {"motion": "The threefold oxygens go on through a plane of cations, by the Pbcm structure. That moves charge the opposite way to the other two routes.", "barrier_meV_per_formula_unit": {"r²SCAN+rVV10": 117.9, "r²SCAN": 126.9, "PBEsol": 120.2, "LDA": 119.7, "HSE06": 142.9}, "polarisation_uC_per_cm2": {"r²SCAN+rVV10": 62.3, "r²SCAN": 63.5, "PBEsol": 62.5, "LDA": 62.7}, "steepest_slope_as_a_field_there_and_back_MV_per_cm": {"r²SCAN+rVV10": [15.1, 15.1], "r²SCAN": [15.7, 15.7], "PBEsol": [15.5, 15.5], "LDA": [15.9, 15.9]}, "reversed_state's_energy_meV_per_formula_unit": {"r²SCAN+rVV10": 0.1, "r²SCAN": 0.1, "PBEsol": 0.1, "LDA": 0.0}, "r²SCAN+rVV10": {"anions'_mean_travel_against_the_cations_A": 0.691, "effective_charge_of_an_anion_over_that_travel_e": -2.0, "images": {"charge_switched_uC_per_cm2": [0.0, 7.5, 17.4, 29.7, 44.9, 62.2, 79.4, 94.6, 106.9, 116.9, 124.6], "energy_meV_per_formula_unit": [0.0, 6.1, 31.6, 70.3, 104.5, 117.9, 104.8, 71.3, 32.5, 6.3, 0.1], "largest_force_left_eV_per_A": 0.05}}, "top": {"r²SCAN+rVV10": {"a_b_c_A": [5.326, 5.013, 5.066], "volume_per_cation_site_A3": 33.81, "by_element": {"Sr": {"coordination": 6.3, "bond_A": 2.482, "bader_charge_e": 1.6}, "Zr": {"coordination": 6.1, "bond_A": 2.125, "bader_charge_e": 2.67}, "O": {"coordination": 3.0, "bond_A": 2.119, "bader_charge_e": -1.34}}, "mean_anion_shifts_from_fluorite_A": {"tetragonal_along_a": 0.341, "polar_along_c": 0.613, "antipolar_along_c": 0.613}}, "gap_eV": {"r²SCAN+rVV10": 3.8, "HSE06": 4.85}}}}, "lowest_free_path_found": {"search": "PET-MAD relaxed 2 paths, towards 1 reversed state. The one that was kept, by its r²SCAN+rVV10 top, began as the route across the cation planes, taken by single rows of oxygen. It has 7 high summits in PET-MAD, of which r²SCAN+rVV10 refined 2.", "barrier_meV_per_formula_unit": {"r²SCAN+rVV10": 21.9, "r²SCAN": 27.2, "PBEsol": 24.4, "LDA": 22.9, "HSE06": 33.1}, "PET-MAD": {"deepest_well_on_the_way_under_both_polar_states_meV_per_formula_unit": 17}, "r²SCAN+rVV10": {"barrier_eV_per_cell": 0.7, "barrier_over_the_lowest_uniform_one": 0.19, "rows_of_oxygen_at_the_top": {"under a fifth of the way": 4, "on their way": 2, "over four fifths of the way": 2}}, "top": {"r²SCAN+rVV10": {"a_b_c_A": [5.28, 5.029, 5.129], "volume_per_cation_site_A3": 34.05, "by_element": {"Sr": {"coordination": 6.1, "bond_A": 2.466, "bader_charge_e": 1.6}, "Zr": {"coordination": 6.5, "bond_A": 2.139, "bader_charge_e": 2.67}, "O": {"coordination": 3.2, "bond_A": 2.14, "bader_charge_e": -1.35}}, "mean_anion_shifts_from_fluorite_A": {"tetragonal_along_a": 0.342, "polar_along_c": 0.502, "antipolar_along_c": 0.505}}, "gap_eV": {"r²SCAN+rVV10": 4.08, "HSE06": 5.19}}}, "changes": {"from": "ZrO2, stress-free", "the barrier to uniform reversal across the cation planes, in meV per formula unit": {"r²SCAN+rVV10": -11.2, "r²SCAN": -15.5, "PBEsol": -14.6, "LDA": -11.0, "HSE06": -20.9, "methods_agree_on_the_sign": "yes"}, "the barrier on the lowest free path found, in meV per formula unit": {"r²SCAN+rVV10": -20.3, "r²SCAN": -13.6, "PBEsol": -17.2, "LDA": -15.4, "HSE06": -7.8, "methods_agree_on_the_sign": "yes", "note": "The two paths lead to different reversed states, by different routes, which the methods can rank differently. The two paths differ in kind, as only one has its rows in step at its top."}, "the polarisation that reverses across the cation planes, in μC/cm²": {"r²SCAN+rVV10": -4.2, "r²SCAN": -4.3, "PBEsol": -3.7, "LDA": -3.4, "methods_agree_on_the_sign": "yes"}}, "r²SCAN+rVV10_structure_at_the_top_across_the_cation_planes": {"cell_A": [[10.653, 0.0, 0.0], [0.0, 10.025, 0.0], [0.0, 0.0, 10.132]], "fractional_positions": {"Sr": "0.0012 0.9913 0.9837; 0.2485 0.4913 0.2219", "Zr": "0.0160 0.0073 0.4804; 0.9821 0.2446 0.2412; 0.9817 0.2408 0.7273; 0.0147 0.5189 0.9711; 0.0212 0.5072 0.4718; 0.9950 0.7330 0.2328; 0.9850 0.7351 0.7124; 0.2351 0.0189 0.2344; 0.2287 0.0072 0.7338; 0.2548 0.2331 0.9727; 0.2649 0.2351 0.4933; 0.2338 0.5073 0.7252; 0.2677 0.7447 0.9645; 0.2681 0.7408 0.4783; 0.5121 0.0158 0.9769; 0.5211 0.0092 0.4767; 0.4952 0.2422 0.2301; 0.4885 0.2314 0.7200; 0.5091 0.5183 0.9891; 0.5130 0.5153 0.4747; 0.4842 0.7444 0.2340; 0.4823 0.7453 0.7298; 0.7408 0.0182 0.2164; 0.7369 0.0153 0.7310; 0.7655 0.2444 0.9715; 0.7675 0.2454 0.4759; 0.7377 0.5157 0.2288; 0.7287 0.5092 0.7289; 0.7547 0.7422 0.9755; 0.7613 0.7313 0.4855", "O": "0.1334 0.1704 0.1122; 0.1298 0.1573 0.3568; 0.1206 0.1436 0.6037; 0.1249 0.1569 0.8445; 0.0372 0.4303 0.2483; 0.1927 0.4184 0.4817; 0.0547 0.4259 0.7211; 0.1885 0.4228 0.9576; 0.1164 0.6702 0.0934; 0.1249 0.6569 0.3611; 0.1293 0.6436 0.6019; 0.1199 0.6574 0.8489; 0.0613 0.9228 0.2479; 0.1951 0.9259 0.4844; 0.0571 0.9184 0.7236; 0.2125 0.9304 0.9572; 0.3760 0.1032 0.1046; 0.3744 0.1109 0.3504; 0.3791 0.0947 0.6010; 0.3778 0.1137 0.8518; 0.4322 0.3351 0.4334; 0.3111 0.3232 0.7016; 0.4135 0.3456 0.0468; 0.3835 0.6312 0.0972; 0.3864 0.6143 0.3576; 0.3759 0.5986 0.6034; 0.3738 0.5926 0.8523; 0.3138 0.8397 0.2434; 0.4471 0.8287 0.4879; 0.3035 0.8208 0.7280; 0.4503 0.8315 0.9483; 0.6245 0.1566 0.1044; 0.6286 0.1485 0.3528; 0.6259 0.1511 0.5992; 0.6188 0.1541 0.8544; 0.5562 0.4348 0.2296; 0.6889 0.4271 0.4851; 0.5529 0.4175 0.7234; 0.6833 0.4252 0.9773; 0.6253 0.6566 0.1012; 0.6310 0.6541 0.3512; 0.6239 0.6512 0.6063; 0.6212 0.6486 0.8528; 0.5665 0.9252 0.2283; 0.6969 0.9174 0.4820; 0.5610 0.9270 0.7204; 0.6935 0.9349 0.9759; 0.8663 0.1313 0.1084; 0.8760 0.0924 0.3533; 0.8739 0.0986 0.6022; 0.8634 0.1144 0.8479; 0.7994 0.3315 0.2577; 0.9463 0.3208 0.4777; 0.8027 0.3287 0.7174; 0.9360 0.3397 0.9619; 0.8738 0.6031 0.1011; 0.8720 0.6137 0.3538; 0.8707 0.5949 0.6047; 0.8753 0.6108 0.8552; 0.8366 0.8457 0.1581; 0.9387 0.8232 0.5039; 0.8179 0.8353 0.7728"}}, "run_times": ["tighter r²SCAN+rVV10 relaxations of the phases in our DFT code, 12 runs (94 atoms): 46 to 198 s each on 8 vCPUs (AMD EPYC, Intel Xeon).", "one route's r²SCAN+rVV10 relaxations and elastic bands in our DFT code, with starts and steps from PET-MAD, 3 runs (94 atoms): 540 to 1,007 s each on 4 vCPUs (AMD EPYC).", "a search for paths with PET-MAD, and its r²SCAN+rVV10 saddles in our DFT code (94 atoms): 544 s on 8 vCPUs (AMD EPYC).", "a search for paths with PET-MAD, and its r²SCAN+rVV10 saddles in our DFT code (94 atoms): 496 s on 16 vCPUs (AMD EPYC).", "r²SCAN+rVV10 single points in our DFT code, with a search for lower electronic states and Bader charges (94 atoms): 766 s on 16 vCPUs (Intel Xeon).", "the phases, bands and saddle relaxed again in r²SCAN, in our DFT code, with steps from PET-MAD (94 atoms): 510 s on 8 vCPUs (AMD EPYC).", "tighter r²SCAN relaxations of the phases in our DFT code (94 atoms): 1,893 s on 8 vCPUs (Intel Xeon).", "r²SCAN single points in our DFT code, with a search for lower electronic states (94 atoms): 160 s on 16 vCPUs (AMD EPYC).", "the phases, bands and saddle relaxed again in PBEsol, in our DFT code, with steps from PET-MAD (94 atoms): 335 s on 8 vCPUs (AMD EPYC).", "tighter PBEsol relaxations of the phases in our DFT code (94 atoms): 292 s on 8 vCPUs (Intel Xeon).", "PBEsol single points in our DFT code, with a search for lower electronic states (94 atoms): 40 s on 16 vCPUs (AMD EPYC).", "the phases, bands and saddle relaxed again in LDA, in our DFT code, with steps from PET-MAD (94 atoms): 429 s on 8 vCPUs (AMD EPYC).", "tighter LDA relaxations of the phases in our DFT code (94 atoms): 295 s on 8 vCPUs (Intel Xeon).", "LDA single points in our DFT code, with a search for lower electronic states (94 atoms): 33 s on 16 vCPUs (AMD EPYC).", "HSE06 single points in our DFT code, with a search for lower electronic states (94 atoms): 44 s on one H200.", "r²SCAN+rVV10 single points in our DFT code, with a search for lower electronic states and Berry phases (94 atoms): 483 s on 8 vCPUs (AMD EPYC).", "r²SCAN single points in our DFT code, with a search for lower electronic states and Berry phases (94 atoms): 174 s on 16 vCPUs (AMD EPYC).", "PBEsol single points in our DFT code, with a search for lower electronic states and Berry phases (94 atoms): 53 s on 16 vCPUs (AMD EPYC).", "LDA single points in our DFT code, with a search for lower electronic states and Berry phases (94 atoms): 43 s on 16 vCPUs (AMD EPYC).", "r²SCAN+rVV10 single points in our DFT code, with a search for lower electronic states, 2 runs (94 atoms): 65 to 69 s each on 16 vCPUs (AMD EPYC)."]}